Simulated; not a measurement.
{"formula": "Sm3BeCrS7", "space_group": "P6_3", "property": "magnetic ordering temperature, exchange couplings and magnons", "method": {"name": "r²SCAN linear response, with a classical Monte Carlo", "program": "Our DFT code and UppASD 6.0.2"}, "notes": ["These values belong to the calculated collinear order, which may well not be the real one, and another order would have others.", "The spins are turned slightly, with all the electrons free to relax, and the energy is mapped on E = −Σ J e·e over pairs of unit vectors, so a positive J favours parallel spins.", "The model leaves out anisotropy, which can hold a collinear order against a small gain.", "The Curie–Weiss temperature is much rougher than an ordering temperature, and can have the wrong sign where couplings compete.", "A coupling's neighbours are the number of such pairs that an atom of its first site has, on average.", "With the same couplings, quantum spins S would have mean-field and Curie–Weiss temperatures (S + 1)/S times as large as these classical ones.", "The remaining notes are on the crystal's structure and ground state.", "Sm is calculated as trivalent, with its 4f electrons held in the core, so their moment and levels are left out. Its PAW file is pslibrary's, regenerated with an added f projector that was set by agreement with VASP.", "Sm's empty 4f level may really lie below the conduction band, and narrow the gap.", "r²SCAN can choose the wrong magnetic order, or give one to a crystal that really has none."], "caution": "Some of these results are doubtful; see the notes after them.", "structure": {"cell": {"a": 9.753, "c": 6.05}, "sites": [["Sm", "6c", 0.1538, 0.3934, 0], ["Be", "2b", "1/3", "2/3", 0.413], ["Cr", "2a", 0, 0, 0.322], ["S", "2b", "1/3", "2/3", 0.7608], ["S", "6c", 0.0906, 0.223, 0.5779], ["S", "6c", 0.1032, 0.58, 0.2832]], "relaxed_in": "r²SCAN", "starting_structure": "a calculated one from the Materials Project"}, "values": {"neel_temperature_without_4f_moments_K": null, "mean_field_temperature_without_4f_moments_K": 179, "curie_weiss_temperature_without_4f_moments_K": -153, "model_keeps_the_order": false, "magnon_bandwidth_meV": null, "mean_spins_with_what_they_induce_μB": {"Cr": 2.87}, "chief_couplings": [{"pair": "Cr–Cr", "distance_Å": 3.03, "neighbours": 2, "spins": "opposed", "J_meV": -21.5}, {"pair": "Cr–Cr", "distance_Å": 6.05, "neighbours": 2, "spins": "parallel", "J_meV": 1.6}, {"pair": "Cr–Cr", "distance_Å": 10.21, "neighbours": 12, "spins": "opposed", "J_meV": 0.02}]}, "ground_state": {"method": "r²SCAN", "program": "our DFT code", "energy_above_hull_meV_per_atom": 34, "magnetic_order_without_4f_moments": "antiferromagnetic"}, "notes_on_the_results": {"notes": ["In this calculation it is an insulator. The 4f spins of Sm are left out, since those electrons are held in the core. So these results are for the other spins alone. In the real crystal the 4f spins couple to those, which can change the order, its temperature and its magnons, most where the other spins' own couplings are weak.", "All of one atom's couplings add up to: Cr +46.2 meV. In such a sum each counts as positive where it favours this order. The model fades them out between 7 and 14 Å, and each sum is of the faded ones, though the chief couplings are given whole. In the model, parallel spins lie 43 meV per spin above this order, with the structure held.", "Cooled in UppASD, the model ends in a spiral or canted state, 0.08 meV per spin below this order. That gain is 0.3% of the cooled state's energy. In that state the Cr–Cr pairs at 10.21 Å that are opposed in this order have a mean cosine of +0.48, and the Cr–Cr pairs at 11.48 Å that are parallel in this order have a mean cosine of −0.48.", "In a classical Monte Carlo (UppASD) the cooled state orders at 9.3 K, against 179 K in mean field. Since that state isn't the collinear order that was calculated, only the mean-field figure, which is nearly the same for both, is given as a value. Its couplings of over a twentieth of the strongest join the spins only into chains. The Monte Carlo's figure then rests on what little holds the order together, and on the shape of the sample that was simulated, so it isn't given as a value. Whether and where the real crystal orders would also depend on quantum fluctuations and on the anisotropy, which is left out.", "The response is on a k-mesh of 45 points, with a smearing of 0.05 eV.", "For Cr, Mn, Fe and Ni, r²SCAN's couplings are usually too strong (judging by Alaei et al., arXiv:2504.15764). Classical spins order too low, which partly hides that in the temperature.", "The remaining notes are on the crystal's structure and ground state.", "Without a U, the gap in r²SCAN of a compound with moments on an open d shell can be several times too narrow."]}, "run_times": {"this_property": ["Our DFT code, r²SCAN single point (24 atoms, 45 k-points, spin-polarised, light settings): 18 s on 16 vCPUs (AMD EPYC).", "Our DFT code, r²SCAN single point with exchange couplings (24 atoms, 45 k-points, spin-polarised): 4.0 min on 16 vCPUs (Intel Xeon).", "UppASD, classical Heisenberg Monte Carlo temperature scan with the model's ground state (2 spins and 50 couplings per cell, supercells of some thousands of spins): 2.4 min on 2 vCPUs (AMD EPYC).", "Together these used 73 vCPU-minutes."]}}